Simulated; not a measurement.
{"formula": "Ra3RhO6", "space_group": "C2/m", "property": "refractive index and optical absorption", "method": {"name": "r²SCAN by independent particles, moved to HSE06's gap, without excitons, local fields, phonons or spin–orbit coupling", "program": "dft", "known_error": "We have no test on magnets, and in our tests on 54 other crystals with direct gaps over 1.2 eV, it missed the refractive index measured below the gap by 3% on average."}, "notes": ["Spin–orbit coupling, which is left out, may change the gap and this spectrum.", "The onsets share the error of HSE06's gap. In our one test on a magnet of a 4d or 5d metal HSE06's gap was about 2 eV wider than the measured one, and in 44 magnetic insulators of 3d metals it missed by 0.7 eV on average.", "The remaining notes are on the crystal's structure and ground state.", "Nearly all the compounds of Ra from which the hull is built are copies of like elements' compounds, so a missing competing phase is likelier than usual.", "The magnetic orders were compared without spin–orbit coupling, which is strong on Rh, and can change which is lowest.", "r²SCAN can choose the wrong magnetic order, or give one to a crystal that really has none."], "caution": "Some of these results are doubtful; see the notes after them.", "structure": {"cell": {"a": 10.655, "b": 6.152, "c": 6.483, "beta": 123.18}, "sites": [["Ra", "2a", 0, 0, 0], ["Ra", "4i", 0.2395, 0, 0.7255], ["Rh", "2d", 0, 0.5, 0.5], ["O", "4i", 0.2954, 0, 0.2182], ["O", "8j", 0.05, 0.2773, 0.3445]], "relaxed_in": "r²SCAN", "starting_structure": "a guess, made by putting other elements into another crystal's structure, with its cell estimated from like compounds, by learned potentials and a fit to DFT's volumes"}, "values": {"refractive_index_at_long_wavelengths": 2.57, "electronic_permittivity": 6.61, "refractive_index_at_589_nm": 3.61, "refractive_index_at_589_nm_by_polarisation": {"along b": 3.36, "at 24° from c": 3.44, "at 57° from a": 4.0}, "birefringence_at_long_wavelengths": 0.103, "birefringence_at_589_nm": 0.637, "abbe_number": null, "onset_of_direct_absorption_at_1_per_μm_eV": 1.69, "onset_above_band_gap_eV": 0.36, "onset_of_direct_absorption_at_10_per_μm_eV": 1.89, "direct_absorption_at_589_nm_per_μm": 32, "efficiency_of_an_ideal_solar_cell_0.5_μm_thick_by_direct_absorption_percent": 22.0}, "ground_state": {"method": "r²SCAN", "program": "dft", "energy_above_hull_meV_per_atom": 28, "magnetic_order": "antiferromagnetic"}, "notes_on_the_results": {"notes": ["Every transition is moved up by 0.82 eV, which makes the least direct gap 1.57 eV, as in HSE06. The band gap in HSE06 is 1.34 eV, and without phonons nothing is absorbed between the two.", "The transition across r²SCAN's least direct gap is forbidden or nearly so: its Kane energy 2|p|²/m is under 0.01 eV. No transition at that point up to 3.0 eV higher has a mean Kane energy of 1 eV.", "The polarisations' onsets lie close together: their spread, from where one reaches 1 per μm to where all do, is 0.01 eV.", "Up to 9 eV, the mean ε₂, smoothed by 0.1 eV, has 5 peaks, of which the lowest in energy and the most prominent are 8.8 at 2.2 eV, 8.3 at 2.7 eV, 5.7 at 5.2 eV and 5.3 at 6.9 eV.", "Light of 589 nm lies above the direct gap, so the index there is the real part of a complex one, which we haven't tested and which can change fast with the wavelength. The mean index doesn't rise from 656 nm to 486, where it is 3.49 and 2.68, so it has no Abbe number.", "Sunlight (AM1.5G) offers 35.1 mA/cm² above the band gap of 1.34 eV, of which a film 500 nm thick on a mirror, with no reflection at its front, absorbs 23.2 by direct transitions. With only the radiative loss of a perfect absorber with that gap, a film's efficiency would be 22.0%. That is as uncertain as the absorption near the edge.", "The shift exceeds the gap that it corrects, so the strength of the absorption near the edge is uncertain. Where that absorption is strong, the index is uncertain too, even at long wavelengths. In a magnet one shift for all transitions is crude, and those within an ion's own shell, which colour many such crystals, are missing.", "HSE06 can hold up moments and open a false gap in a compound of a 4d or 5d metal that is really a metal, as many ruthenates and molybdates are.", "The remaining notes are on the crystal's structure and ground state.", "Without a U, the gap in r²SCAN of a compound with moments on an open d shell can be several times too narrow."]}, "run_times": {"this_property": ["HSE06 single point with band energies (20 atoms, 12 k-points, bands at 8 k-points, spin-polarised): 27 s on 32 vCPUs (Intel Xeon).", "r²SCAN single point with independent-particle optics, 2 runs (20 atoms, 256 k-points, spin-polarised): 9.0 min (1 k-point for the optics, 68 empty bands) and 60 min (111 empty bands, k·p interpolation between the k-points) on 16 vCPUs (Intel Xeon).", "Together these used 19 vCPU-hours."]}}